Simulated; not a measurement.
{"material": "W(110) on Ti₂N(101) (anti-rutile structure)", "family": "metal films on conducting carbides and nitrides", "design": {"metal": "W(110)", "substrate": "Ti2N(101)"}, "interface": "W(110) on Ti₂N(101) (anti-rutile structure)", "metal_structure": "bcc", "model": "A clean film on a clean face, at 0 K. It is strained to a common cell with at least six of its atoms to a layer, and never to a smaller one or a multiple of that, even where the two lattices match, so it usually meets the face at many different sites. The work of adhesion is the work to part them, or twice the metal's surface energy if that is less. The contact angle follows from it by the Young–Dupré equation.", "method": "r²SCAN+rVV10 with PAW at 450 eV, in the DFT code. The learned potential PET-MAD searched for the face's reconstruction and the film's placing, and DFT relaxed the lowest that it found, with the ceramic's lower half held and the film's outer layers rigid. There is no dipole correction. Each material's crystal and surface energy, and an insulator's band edges, were calculated once beforehand, and aren't among this design's timed runs.", "check_against_measurements": {"summary": "The work of adhesion was compared with published wetting, mostly read at second hand (Samsonov 1980, Xiao 1996, Nicholas 1998, Frage 2002, and others). Nearly all is of liquid drops, whose works were divided by 0.78, the median ratio of the liquids' measured tensions to the calculated surface energies. Only six pairs on these crystals were scored, too few for a verdict. Changes between Ag, Cu, Co and Ni on TiN were 0.89 J/m² off, against 1.68 for predicting none. The one change of substrate was 2.7 J/m² off, against a single doubtful angle for Co on ZrN, so the least change is supported only for a change of metal. On TiN and TiC, Ag, Cu, Co and Sn came out 0.5 to 1.2 J/m² too high. Pairs that reacted in the laboratory or were disputed were left out, though some are allowed here, such as Co on TiC. The angle was not scored, and the height is unchecked. Those six are all on the rock salt structure. Two that were found later, Cu on Mo₂C and Ag on Ti₂SnC, were missed by 0.1 and 0.2 J/m². The second was calculated to wet fully, so its value is just twice silver's surface energy. The other structures are unchecked, as are films of Sb, Bi and compounds.", "properties": {"work of adhesion": {"bar": "missed, with an error in a change of 1.30 J/m² where at most 0.45 was allowed, on 4 independent changes where 8 were needed", "least_change_taken_as_resolved": "1.5 J/m²"}}}, "work_of_adhesion_J_per_m2": 3.78, "work_to_part_J_per_m2": 3.78, "work_to_part_before_sides_relax_J_per_m2": 4.25, "work_to_part_by_PET_MAD_J_per_m2": 3.29, "given_back_as_sides_relax_J_per_m2": {"film": 0.23, "ceramic": 0.24}, "contact_angle_degrees": 92, "metal_surface_energy_J_per_m2": 3.91, "ceramic_surface_energy_mean_of_both_faces_J_per_m2": 2.99, "first_layer_above_highest_ceramic_atom_angstrom": 2.08, "first_layer_to_nearest_ceramic_atom": {"W–Ti": {"least_angstrom": 2.49, "mean_angstrom": 2.66, "film_atoms": 12, "film_atoms_near_the_least": 12, "near_means_within_angstrom": 0.35}, "W–N": {"least_angstrom": 2.36, "mean_angstrom": 3.12, "film_atoms": 12, "film_atoms_near_the_least": 3, "near_means_within_angstrom": 0.35}}, "in_the_top_angstrom_of_a_cell_of_the_bare_face": "2 Ti and 2 N", "area_angstrom2": 85.3, "film_principal_strains": [0.055, -0.046], "angle_as_laid_between_film_shortest_in_plane_bond_and_face_shortest_repeat_degrees": 21.4, "k_mesh": [5, 2, 1], "crystals": ["Ti₂N is indexed in P42/mnm, with a = 4.925 Å, c = 3.019 Å, as DFT relaxed it. It started from the Crystallography Open Database's entry 1100031, which PET-MAD relaxed first."], "structure_relaxed_by_PET_MAD": {"cell_angstrom": [[-5.776, 0.0, 0.0], [0.0, -14.775, 0.0], [0.0, 0.0, 28.627]], "elements": ["Ti", "Ti", "Ti", "Ti", "Ti", "Ti", "N", "N", "N", "N", "N", "N", "Ti", "Ti", "Ti", "Ti", "Ti", "Ti", "Ti", "Ti", "Ti", "Ti", "Ti", "Ti", "N", "N", "N", "N", "N", "N", "Ti", "Ti", "Ti", "Ti", "Ti", "Ti", "Ti", "Ti", "Ti", "Ti", "Ti", "Ti", "N", "N", "N", "N", "N", "N", "Ti", "Ti", "Ti", "Ti", "Ti", "Ti", "Ti", "Ti", "Ti", "Ti", "Ti", "Ti", "N", "N", "N", "N", "N", "N", "Ti", "Ti", "Ti", "Ti", "Ti", "Ti", "W", "W", "W", "W", "W", "W", "W", "W", "W", "W", "W", "W", "W", "W", "W", "W", "W", "W", "W", "W", "W", "W", "W", "W", "W", "W", "W", "W", "W", "W", "W", "W", "W", "W", "W", "W", "W", "W", "W", "W", "W", "W", "W", "W", "W", "W", "W", "W"], "positions_angstrom": [[-4.244, -6.443, 5.503], [-4.244, -1.518, 5.503], [-4.244, -11.368, 5.503], [-1.361, -5.875, 5.5], [-1.361, -0.95, 5.5], [-1.361, -10.8, 5.5], [-0.214, -7.443, 5.941], [-0.214, -2.518, 5.941], [-0.214, -12.368, 5.941], [-3.103, -9.793, 5.941], [-3.103, -4.868, 5.941], [-3.103, -14.718, 5.941], [-1.957, -8.294, 6.743], [-1.957, -3.369, 6.743], [-1.957, -13.219, 6.743], [-4.846, -8.944, 6.745], [-4.846, -4.019, 6.745], [-4.846, -13.869, 6.745], [-0.134, -6.412, 7.863], [-0.134, -1.486, 7.863], [-0.134, -11.336, 7.863], [-3.022, -5.902, 7.863], [-3.022, -0.977, 7.863], [-3.022, -10.827, 7.863], [-1.834, -7.395, 8.602], [-1.834, -2.47, 8.602], [-1.834, -12.32, 8.602], [-4.722, -9.843, 8.602], [-4.722, -4.918, 8.602], [-4.722, -14.768, 8.602], [-3.486, -8.388, 9.362], [-3.486, -3.463, 9.362], [-3.486, -13.313, 9.362], [-0.598, -8.849, 9.362], [-0.598, -3.924, 9.362], [-0.598, -13.774, 9.362], [-1.725, -6.418, 10.392], [-1.738, -1.486, 10.452], [-1.756, -11.361, 10.472], [-4.603, -5.9, 10.393], [-4.637, -0.962, 10.481], [-4.635, -10.816, 10.428], [-3.38, -7.378, 11.159], [-3.393, -2.43, 11.224], [-3.455, -12.292, 11.232], [-0.538, -9.874, 11.201], [-0.475, -4.921, 11.121], [-0.575, -0.052, 11.274], [-5.094, -8.345, 11.838], [-5.034, -3.433, 11.932], [-5.221, -13.232, 11.837], [-2.219, -8.894, 11.93], [-2.151, -3.958, 11.83], [-2.329, -13.873, 11.945], [-3.272, -6.464, 13.007], [-3.26, -1.602, 13.192], [-3.378, -11.354, 13.182], [-0.327, -5.854, 12.911], [-0.449, -0.942, 13.389], [-0.438, -10.67, 13.15], [-5.029, -7.339, 13.616], [-4.888, -2.533, 13.913], [-5.234, -12.287, 13.593], [-2.154, -9.813, 13.888], [-1.993, -5.02, 13.584], [-2.358, 0.011, 13.928], [-0.985, -8.155, 14.29], [-0.764, -3.55, 14.251], [-1.274, -13.111, 14.282], [-3.84, -8.772, 14.335], [-3.514, -4.05, 14.332], [-4.216, -13.834, 14.289], [-7.64, -9.993, 16.14], [-8.584, -7.453, 16.488], [-4.791, -9.929, 16.451], [-5.678, -7.444, 16.551], [-6.786, -5.045, 16.465], [-7.703, -2.545, 16.4], [-8.405, -0.043, 16.298], [-9.682, -5.041, 16.6], [-4.799, -2.454, 16.241], [-5.615, -0.004, 16.442], [-6.492, -12.332, 16.587], [-9.393, -12.335, 16.466], [-8.546, -11.14, 18.645], [-9.509, -8.706, 18.653], [-5.656, -11.13, 18.688], [-6.666, -8.695, 18.646], [-7.622, -6.219, 18.684], [-8.61, -3.74, 18.664], [-9.521, -1.291, 18.596], [-4.748, -6.231, 18.706], [-5.728, -3.733, 18.624], [-6.632, -1.288, 18.614], [-7.578, 1.164, 18.662], [-4.649, 1.155, 18.661], [-7.604, -9.914, 20.891], [-8.567, -7.452, 20.891], [-4.716, -9.914, 20.891], [-5.679, -7.452, 20.891], [-6.642, -4.99, 20.891], [-7.604, -2.527, 20.891], [-8.567, -0.065, 20.891], [-9.53, -4.99, 20.891], [-4.716, -2.527, 20.891], [-5.679, -0.065, 20.891], [-6.642, -12.377, 20.891], [-9.53, -12.377, 20.891], [-8.567, -11.146, 23.127], [-9.53, -8.683, 23.127], [-5.679, -11.146, 23.127], [-6.642, -8.683, 23.127], [-7.604, -6.221, 23.127], [-8.567, -3.758, 23.127], [-9.53, -1.296, 23.127], [-4.716, -6.221, 23.127], [-5.679, -3.758, 23.127], [-6.642, -1.296, 23.127], [-7.604, 1.167, 23.127], [-4.716, 1.167, 23.127]]}, "structure_relaxed_by_DFT": {"cell_angstrom": [[-5.776, 0.0, 0.0], [0.0, -14.775, 0.0], [0.0, 0.0, 28.627]], "elements": ["Ti", "Ti", "Ti", "Ti", "Ti", "Ti", "N", "N", "N", "N", "N", "N", "Ti", "Ti", "Ti", "Ti", "Ti", "Ti", "Ti", "Ti", "Ti", "Ti", "Ti", "Ti", "N", "N", "N", "N", "N", "N", "Ti", "Ti", "Ti", "Ti", "Ti", "Ti", "Ti", "Ti", "Ti", "Ti", "Ti", "Ti", "N", "N", "N", "N", "N", "N", "Ti", "Ti", "Ti", "Ti", "Ti", "Ti", "Ti", "Ti", "Ti", "Ti", "Ti", "Ti", "N", "N", "N", "N", "N", "N", "Ti", "Ti", "Ti", "Ti", "Ti", "Ti", "W", "W", "W", "W", "W", "W", "W", "W", "W", "W", "W", "W", "W", "W", "W", "W", "W", "W", "W", "W", "W", "W", "W", "W", "W", "W", "W", "W", "W", "W", "W", "W", "W", "W", "W", "W", "W", "W", "W", "W", "W", "W", "W", "W", "W", "W", "W", "W"], "positions_angstrom": [[-4.244, -6.443, 5.503], [-4.244, -1.518, 5.503], [-4.244, -11.368, 5.503], [-1.361, -5.875, 5.5], [-1.361, -0.95, 5.5], [-1.361, -10.8, 5.5], [-0.214, -7.443, 5.941], [-0.214, -2.518, 5.941], [-0.214, -12.368, 5.941], [-3.103, -9.793, 5.941], [-3.103, -4.868, 5.941], [-3.103, -14.718, 5.941], [-1.957, -8.294, 6.743], [-1.957, -3.369, 6.743], [-1.957, -13.219, 6.743], [-4.846, -8.944, 6.745], [-4.846, -4.019, 6.745], [-4.846, -13.869, 6.745], [-0.134, -6.412, 7.863], [-0.134, -1.486, 7.863], [-0.134, -11.336, 7.863], [-3.022, -5.902, 7.863], [-3.022, -0.977, 7.863], [-3.022, -10.827, 7.863], [-1.834, -7.395, 8.602], [-1.834, -2.47, 8.602], [-1.834, -12.32, 8.602], [-4.722, -9.843, 8.602], [-4.722, -4.918, 8.602], [-4.722, -14.768, 8.602], [-3.486, -8.388, 9.362], [-3.486, -3.463, 9.362], [-3.486, -13.313, 9.362], [-0.598, -8.849, 9.362], [-0.598, -3.924, 9.362], [-0.598, -13.774, 9.362], [-1.732, -6.422, 10.408], [-1.74, -1.491, 10.447], [-1.767, -11.352, 10.461], [-4.61, -5.91, 10.398], [-4.643, -0.961, 10.465], [-4.642, -10.822, 10.427], [-3.391, -7.374, 11.175], [-3.397, -2.435, 11.202], [-3.45, -12.294, 11.216], [-0.54, -9.88, 11.199], [-0.479, -4.928, 11.131], [-0.565, -0.044, 11.241], [-5.098, -8.355, 11.843], [-5.04, -3.43, 11.912], [-5.187, -13.256, 11.836], [-2.232, -8.897, 11.914], [-2.153, -3.953, 11.824], [-2.292, -13.849, 11.918], [-3.279, -6.456, 13.035], [-3.258, -1.576, 13.121], [-3.375, -11.375, 13.141], [-0.331, -5.847, 12.933], [-0.444, -0.935, 13.234], [-0.452, -10.703, 13.118], [-5.04, -7.332, 13.663], [-4.901, -2.476, 13.854], [-5.184, -12.271, 13.629], [-2.163, -9.834, 13.848], [-1.986, -5.008, 13.628], [-2.331, -0.005, 13.876], [-0.994, -8.194, 14.271], [-0.771, -3.496, 14.245], [-1.227, -13.161, 14.258], [-3.856, -8.806, 14.33], [-3.529, -3.982, 14.316], [-4.199, -13.881, 14.253], [-7.664, -9.957, 16.186], [-8.609, -7.462, 16.453], [-4.809, -9.948, 16.442], [-5.687, -7.439, 16.503], [-6.814, -5.039, 16.399], [-7.709, -2.54, 16.409], [-8.482, -0.035, 16.335], [-9.707, -5.041, 16.545], [-4.817, -2.457, 16.276], [-5.675, -0.02, 16.424], [-6.558, -12.332, 16.562], [-9.458, -12.352, 16.419], [-8.591, -11.14, 18.604], [-9.541, -8.693, 18.624], [-5.7, -11.124, 18.656], [-6.693, -8.686, 18.61], [-7.657, -6.213, 18.632], [-8.646, -3.742, 18.624], [-9.566, -1.288, 18.586], [-4.775, -6.223, 18.658], [-5.762, -3.74, 18.588], [-6.669, -1.291, 18.601], [-7.618, 1.157, 18.629], [-4.7, 1.163, 18.623], [-7.641, -9.913, 20.853], [-8.604, -7.451, 20.853], [-4.752, -9.913, 20.853], [-5.715, -7.451, 20.853], [-6.678, -4.988, 20.853], [-7.641, -2.526, 20.853], [-8.604, -0.063, 20.853], [-9.566, -4.988, 20.853], [-4.752, -2.526, 20.853], [-5.715, -0.063, 20.853], [-6.678, -12.376, 20.853], [-9.566, -12.376, 20.853], [-8.604, -11.144, 23.088], [-9.566, -8.682, 23.088], [-5.715, -11.144, 23.088], [-6.678, -8.682, 23.088], [-7.641, -6.219, 23.088], [-8.604, -3.757, 23.088], [-9.566, -1.294, 23.088], [-4.753, -6.219, 23.088], [-5.715, -3.757, 23.088], [-6.678, -1.294, 23.088], [-7.641, 1.168, 23.088], [-4.753, 1.168, 23.088]]}, "run_times": ["search of a film's placings with PET-MAD (120 atoms): 67 s on 16 vCPUs (AMD EPYC).", "r²SCAN+rVV10 relaxation of a slab, 5 runs (48 to 120 atoms): 41 to 440 s each on 16 vCPUs (AMD EPYC, Intel Xeon)."]}